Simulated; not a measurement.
{"formula": "W2RhIr5", "space_group": "Amm2", "property": "surface energy and work function", "of": {"face": "(1 0 0)", "terminations": ["WIr3, with WRhIr2 at 2.19 Å beneath it as cut", "WRhIr2, with WIr3 at 2.20 Å beneath it as cut"]}, "method": {"name": "r²SCAN on a slab", "program": "dft", "known_error": "In our r²SCAN tests, work functions were 0.2 eV too low on average and up to 0.7 (37 faces of 16 crystals), and five elements' mean surface energies within 21% of measurement; compounds' are untested."}, "notes": ["The surface stress is rough: in our test on one face of a metal, it went from 0.8 to 1.9 N/m with the mesh and the thickness.", "The cut breaks 19.1 W–Ir (2.71 to 2.72 Å), 15.3 Ir–Ir (2.70 to 2.71 Å), 7.6 Rh–Ir (2.71 Å) and 3.8 W–Rh (2.71 Å) bonds per nm², for the two new faces together.", "The slab's two sides differ, so its energy and stress are their means, and any pair of numbers is in the order of the terminations.", "The slab is bare and stoichiometric. A learned potential (PET-OMat) chose its cut and starting positions, from which r²SCAN relaxed it, with its middle held. A reconstruction may have been missed, and no other thickness was tried.", "The values leave out spin–orbit coupling."], "values": {"mean_surface_energy_J_per_m2": 2.76, "work_function_eV": [5.43, 5.37], "mean_tensile_surface_stress_averaged_over_directions_N_per_m": 4.7, "outer_atoms_move_out_from_slab_middle_A": [{"W": -0.1, "Ir": -0.04}, {"W": -0.12, "Rh": -0.01, "Ir": -0.04}]}, "structure": {"cell": {"a": 4.389, "b": 5.504, "c": 9.52}, "sites": [["W", "2a", 0, 0, 0], ["W", "2b", 0.5, 0, 0.3325], ["Rh", "2a", 0, 0, 0.4986], ["Ir", "2b", 0.5, 0, 0.8312], ["Ir", "4d", 0, 0.2489, 0.7493], ["Ir", "4e", 0.5, 0.249, 0.5818]], "relaxed_in": "r²SCAN", "starting_structure": "a calculated one from the Open Quantum Materials Database", "slab": {"atoms": 24, "thickness_A": 13.2, "surface_cell": {"a": 5.5, "b": 5.5, "gamma": 119.9}}}, "ground_state": {"method": "r²SCAN", "program": "dft", "energy_above_hull_meV_per_atom": 0, "magnetic_order": "none"}, "run_times": {"this_property": ["The learned potential PET-OMat, first guess at the structure, which DFT may not use (8 atoms): 7 s on 4 vCPUs (AMD EPYC).", "The learned potential PET-OMat, screening and relaxations of candidate slabs, 3 runs (at most 112 atoms): from 50 s (1 face) to 2.1 min (12 faces) on 16 vCPUs, summing to 4.1 min.", "r²SCAN relaxation in a fixed cell, 3 runs (24 atoms, cell with vacuum): from 29 s (63 k-points, 6 steps) to 39 s (49 k-points, 6 steps) on 16 vCPUs, summing to 1.7 min.", "r²SCAN single point, 6 runs: from 17 s (8 atoms, 1,820 k-points) to 77 s (24 atoms, 130 k-points, cell with vacuum) on 16 vCPUs, summing to 5.2 min.", "Together these used 2.9 vCPU-hours.", "These runs were for 3 cuts of its faces together."]}}